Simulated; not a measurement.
{"formula": "Mg15Zr", "space_group": "P-6m2", "property": "plasma frequency and Fermi velocity", "method": {"name": "r²SCAN", "program": "The DFT code and BoltzTraP2 26.3.1", "known_error": "In our tests on 28 metals, its plasma frequencies missed the measured ones by 13% in the median and were mostly too high, most of all in the magnets Fe and FeSn, at 1.7 and 2.6 times the measured."}, "notes": ["BoltzTraP2 interpolated the bands from 850 irreducible k-points. The sums over the Fermi surface are at 300 K, without spin–orbit coupling. The plasma frequency is Drude's, unscreened. All electrons are taken to have one mean free path λ, which isn't calculated. Correlations that make electrons heavier are left out."], "structure": {"cell": {"a": 6.398, "c": 10.168}, "sites": [["Mg", "1a", 0, 0, 0], ["Mg", "2h", "1/3", "2/3", 0.2555], ["Mg", "3j", 0.4992, 0.5008, 0], ["Mg", "3k", 0.5037, 0.4963, 0.5], ["Mg", "6n", 0.836, 0.164, 0.2511], ["Zr", "1b", 0, 0, 0.5]], "relaxed_in": "r²SCAN", "starting_structure": "a calculated one from the Materials Project"}, "values": {"plasma_frequency_eV": 3.84, "rms_fermi_velocity_1e5_m_per_s": 5.42, "resistivity_times_mean_free_path_1e-16_ohm_m2": 20.5, "lowest_plasma_frequency_eV": 3.22, "highest_plasma_frequency_eV": 4.12, "resistivity_times_mean_free_path_along_best_axis_1e-16_ohm_m2": 18.2, "resistivity_times_mean_free_path_along_worst_axis_1e-16_ohm_m2": 27.1}, "ground_state": {"method": "r²SCAN", "program": "dft", "energy_above_hull_meV_per_atom": 21, "magnetic_order": "none"}, "notes_on_the_results": {"notes": ["The plasma frequency is 4.12 eV in the ab plane and 3.22 along c, with a root mean square of 3.84. On their own k-mesh, these sums have 0.43 states per eV and atom at the Fermi level.", "The resistivity times λ is 18.2 × 10⁻¹⁶ Ω m² in the ab plane and 27.1 along c, with a harmonic mean of 20.5."]}, "run_times": {"this_property": ["r²SCAN single point with band energies, 9 runs (16 atoms, 144 k-points): from 11 s (bands at 30 k-points) to 67 s (bands at 850 k-points) on 16 vCPUs (AMD EPYC), summing to 5.2 min.", "BoltzTraP2, band interpolation and Boltzmann transport, 5 runs (16 atoms, 9 bands): from 4 s (30 irreducible k-points) to 10 s (850 irreducible k-points) on 4 vCPUs (Intel Xeon), summing to 29 s.", "Together these used 86 vCPU-minutes."]}}